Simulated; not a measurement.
{"formula": "RbMn(NO2)3", "space_group": "R3", "property": "altermagnetism and spin splitting", "method": {"name": "r²SCAN+U (U = 1.7 eV on Mn)", "program": "dft", "known_error": "Its classing of a given order agreed with a second analysis for all 137 antiferromagnets in our tests, so it is as sure as the calculated order and structure."}, "notes": ["In the calculated order, spins are opposed in all of the Mn–Mn pairs at 5.23 Å and in none at 7.36 Å. The real crystal's pattern can be another.", "The remaining notes are on the crystal's structure and ground state.", "In our tests on oxides of divalent Mn or Ni, the gap in r²SCAN with a U was mostly too narrow, by up to 1.8 eV.", "r²SCAN+U can choose the wrong magnetic order, or give one to a crystal that really has none."], "values": {"is_altermagnet": false, "largest_spin_moment_within_a_sphere_μB": 4.38}, "structure": {"cell": {"a": 7.45, "c": 8.95}, "sites": [["Rb", "3a", 0, 0, 0], ["Mn", "3a", 0, 0, 0.4613], ["N", "9b", 0.1782, 0.3908, 0.3035], ["O", "9b", 0.1037, 0.4413, 0.9528], ["O", "9b", 0.1039, 0.7186, 0.4102]], "relaxed_in": "r²SCAN+U (U = 1.7 eV on Mn)", "starting_structure": "a calculated one from the Open Quantum Materials Database"}, "ground_state": {"method": "r²SCAN+U", "program": "dft", "energy_above_hull_meV_per_atom": 190, "magnetic_order": "antiferromagnetic"}, "notes_on_the_results": {"notes": ["It isn't an altermagnet, since a translation takes one spin's atoms to the other's, which makes the two spins' bands the same at every k-point. None of the orders that were searched is one."]}}